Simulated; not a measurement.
{"step": "CH3C(CH2)CH3* → CH3C(CH2)CH2* + H*", "face": "Mo₃Si(110)", "about": "Part of a network of reactions for the thermal atomic layer deposition of Mo3Si on itself. The slab was cut from the crystal at rev-vdW-DF2's lattice (a = 4.891 Å), and is 6.7 Å thick, with its lowest 44% of atoms held and Si outermost. In rev-vdW-DF2 it had the lowest surface energy of 15 endings of 5 low-index faces that aren't polar, each in its smallest cell, at chemical potentials midway between those of the film's equilibria with its two neighbouring solids. In rev-vdW-DF2's tests of this slab with Cl, CO and an adatom, a finer k-mesh than the energies' moved an energy of adsorption by up to 0.008 eV (0.5%), a wider cell (where the site was the same) by 0.005 eV (0.3%), and more held layers by 0.05 eV (3.1%), where the percentages are of those energies' mean size.", "method": "Plane-wave PAW DFT in our DFT code. rev-vdW-DF2 made the structures and vibrations, from starts that learned potentials proposed, and r²SCAN+rVV10, optB88-vdW and RPBE are single points on those structures. optB88-vdW is close kin to rev-vdW-DF2, so their agreement shows little, and RPBE has no dispersion, so it binds large fragments too weakly. A star marks what is adsorbed. Each fragment is alone in its cell on a clean face, where a film that grows is crowded and rough. Energies are electronic, with no zero-point energy unless they say so. The slab is Mo48Si24, with its lowest 32 atoms held, in a cell of 1.35 nm² by 25 Å, with a dipole correction. Its k-mesh is 2×2 shifted for structures and 3×3 shifted for energies, which are extrapolated from a Gaussian smearing of 0.2 eV. Each energy had a search for lower electronic states. rev-vdW-DF2's also tested for a magnet, and the other methods have spin only where it found one. Wavenumbers are with the slab held still, so by the reduced mass the stretch of a bond to one of its atoms is too low, by up to about half where that atom is much the lighter. Reactants and products are each at their lowest found, and apart, from runs that aren't among those timed here. Free molecules and solids were relaxed in rev-vdW-DF2 too, in cells and meshes of their own, and each method has one cutoff for them and the slab. Atoms count as bonded within 1.22 times the sum of their covalent radii plus 0.1 Å, and hollows of different stacking aren't told apart.", "search": "The learned potential PET-MAD began 18 scans and 40 guesses with the bonds half made, and refined the lowest, which it also tried at 24 other places. Another learned potential climbed from 32 copies of the lowest tops. DFT tried 3 of the lowest paths, and a lower one may exist. Moves between sites and conformers are taken to be faster than the step. One calculator jumped between all these structures, which is the likely cause of any warning on its trajectory's energy.", "known_errors": ["Against 15 barriers of small molecules on Ru, Rh, Ir and NiAl, derived from measurements (three are those of functionals that match molecular beams, one of them RPBE), the mean absolute error was 0.41 eV (46% of the mean size) in rev-vdW-DF2, 0.50 (55%) in r²SCAN+rVV10, 0.35 (39%) in optB88-vdW and 0.16 (18%) in RPBE. On average rev-vdW-DF2 put the 7 from the gas 0.56 eV (77%) too low, the 5 splittings on the surface 0.29 eV (31%) too low and the 3 recombinations 0.28 eV (22%) too high. In rev-vdW-DF2, 29 differences between them of over 0.2 eV (0.87 on average) were 58% off, and 86% had the right sign. So rev-vdW-DF2 missed our pass mark (0.2 eV and 25%, with differences under 50% off and 85% right in sign). RPBE met it. Trends between faces are barely tested. No measured case had a halogen, a precursor or a large ligand, or was on Mo or a silicide.", "A random 162 steps were searched again on PET-MAD alone, about three times as hard and from another seed. In rev-vdW-DF2 its top was over 0.1 eV lower (about 14% of a typical barrier) in 24, and that much higher in 11. Only 10 of the lower ones were converged saddles that lead to the products, and those were at most 0.5 eV lower.", "As a test of the program alone, VASP made r²SCAN+rVV10 single points on the same structures for 1099 steps of smaller fragments without spin. Its barriers differed from our DFT code's by a mean 0.004 eV (0.6% of their mean size), and by at most 0.03."], "outcome": "The top is a saddle that was converged on DFT's forces, with a negative curvature along its mode. DFT relaxations from its two sides gave the structures before and after it. Those could stop at 0.05 eV/Å, so either may be a shelf and no true minimum.", "top_above_the_reactants_eV": {"rev-vdW-DF2": 0.55, "r²SCAN+rVV10": 0.62, "optB88-vdW": 0.6, "RPBE": 0.71, "range": "0.16 eV, 26% of their mean size (0.07 eV without RPBE)"}, "top_above_the_free_molecule_eV": {"rev-vdW-DF2": -0.05, "r²SCAN+rVV10": -0.03, "optB88-vdW": -0.05, "RPBE": 0.93, "range": "0.98 eV, 370% of their mean size (0.02 eV without RPBE)", "signs": "differ, but only by RPBE's"}, "reaction_energy_eV": {"rev-vdW-DF2": -0.01, "r²SCAN+rVV10": -0.03, "optB88-vdW": 0.09, "RPBE": 0.27, "range": "0.30 eV, of values near zero (0.12 eV without RPBE)", "signs": "too near zero to tell"}, "rates": {"about": "By transition-state theory, at kT/h over the highest in free energy of the top and the two sides, with no tunnelling, diffusion or count of equivalent paths. Where two fragments meet, a constant is per site, and is to be multiplied by both coverages. The adsorbate's atoms vibrate harmonically on a rigid slab, with imaginary modes and those under 50 cm⁻¹ raised to that, which understates the entropy of what is loosely bound.", "°C": [200, 300, 400], "forward": {"rev-vdW-DF2_zero_point_change_to_the_top_eV": -0.19, "rev-vdW-DF2_prefactor_over_the_top_at_300_°C_per_s": "4.2e+11", "log10_rate_constant_per_s": {"rev-vdW-DF2": [7.8, 8.5, 9.0], "r²SCAN+rVV10": [7.0, 7.9, 8.4], "optB88-vdW": [7.2, 8.0, 8.6], "RPBE": [6.0, 7.0, 7.7], "range": [1.8, 1.5, 1.3], "range_without_RPBE": [0.8, 0.6, 0.6]}}, "backward": {"rev-vdW-DF2_zero_point_change_to_the_top_eV": -0.1, "rev-vdW-DF2_prefactor_over_the_top_at_300_°C_per_s": "1.4e+13", "log10_rate_constant_per_s": {"rev-vdW-DF2": [8.1, 9.1, 9.7], "r²SCAN+rVV10": [7.2, 8.3, 9.1], "optB88-vdW": [8.6, 9.5, 10.1], "RPBE": [9.4, 10.1, 10.6], "range": [2.2, 1.8, 1.5], "range_without_RPBE": [1.4, 1.2, 1.0]}}, "from_the_gas": {"about": "Of an ideal gas that is trapped at every collision, and then either leaves or takes this step, on 15 sites a nm².", "collisions_per_site_and_s_at_10_Pa": [11000.0, 9800.0, 9000.0], "log10_chance_per_collision": {"rev-vdW-DF2": [-2.7, -2.9, -3.1], "r²SCAN+rVV10": [-2.8, -3.0, -3.2], "optB88-vdW": [-2.6, -2.9, -3.0], "RPBE": [-13.1, -11.5, -10.4], "range": [10.5, 8.6, 7.4], "range_without_RPBE": [0.2, 0.1, 0.2]}}}, "in_rev-vdW-DF2": {"apart": {"CH3C(CH2)CH3*": "no bond to the slab", "CH3C(CH2)CH2*": "C to 1 Mo; C to 1 Si", "H*": "H to 3 Mo"}, "along_the_path": {"before": {"eV_against_the_top_on_the_structures_mesh": -0.51, "parting_C5–H8_Å": 1.11, "bonded": "no bond to the slab"}, "top": {"eV_against_the_top_on_the_structures_mesh": 0.0, "parting_C5–H8_Å": 1.67, "bonded": "C to 1 Si; H to 1 Mo"}, "after": {"eV_against_the_top_on_the_structures_mesh": -0.19, "parting_C5–H8_Å": 2.74, "bonded": "C to 1 Si; H to 1 Mo"}}, "at_the_top": {"bonds_to_the_slab_Å": {"C1–Si(s)": [2.03], "H8–Mo(s)": [1.84]}, "own_bonds_Å": {"C1–C4": 1.45, "C4–C5": 1.38, "C4–C9": 1.48}, "bader_charge_e": -0.53, "bader_charges_e": {"C1": -0.48, "C4": 0.02, "C5": -0.06, "C9": 0.01}, "work_function_eV": {"clean": 4.7, "with_it": 4.26}, "d_band_centre_of_the_bonded_atoms_when_clean_eV": -0.28, "largest_move_of_a_slab_atom_Å": 0.12, "wavenumbers_cm-1": "507i 69 84 114 145 191 317 388 397 424 484 549 754 794 836 876 947 963 989 1015 1056 1126 1289 1318 1332 1390 1415 1440 1549 2561 2966 2977 3028 3043 3045 3131", "structure_Å": "C1 0.00 0.00 2.07; H2 -0.91 0.59 2.26; H3 0.89 0.63 2.17; C4 0.05 -1.28 2.76; C5 -1.12 -1.99 2.91; H6 -2.09 -1.48 2.92; H7 -1.11 -3.01 3.31; H8 -1.24 -2.25 1.27; C9 1.36 -1.98 2.81; H10 1.34 -2.90 3.40; H11 1.64 -2.29 1.75; H12 2.18 -1.33 3.14; Si(s) -0.01 -0.41 0.09; Mo(s) -1.56 -2.62 -0.51"}}, "notes": ["In RPBE the reactant lies above the free molecule at this structure, so that method's rates here mean little.", "No barrier was sought between the gas and its adsorbed state."], "run_times": ["a search for a fragment's poses with the learned potential PET-MAD (84 atoms): 448 s on 16 vCPUs (AMD EPYC).", "a search for a step's saddles with the learned potential PET-MAD (84 atoms): 573 s on 16 vCPUs (AMD EPYC).", "rev-vdW-DF2 search for a saddle and its ends in our DFT code, with the learned potential PET-MAD choosing the steps (84 atoms): 640 s on 16 vCPUs (AMD EPYC).", "rev-vdW-DF2 relaxation of a slab in our DFT code (72 atoms): 31 s on 16 vCPUs (AMD EPYC).", "rev-vdW-DF2 single point on a slab in our DFT code, with a search for lower electronic states, 3 runs (72 to 84 atoms): 15 to 256 s each on 16 vCPUs (AMD EPYC).", "r²SCAN+rVV10 single point on a slab in our DFT code, with a search for lower electronic states, 2 runs (72 to 84 atoms): 108 to 166 s each on 16 vCPUs (AMD EPYC).", "optB88-vdW single point on a slab in our DFT code, with a search for lower electronic states, 2 runs (72 to 84 atoms): 43 to 60 s each on 16 vCPUs (AMD EPYC).", "RPBE single point on a slab in our DFT code, with a search for lower electronic states, 2 runs (72 to 84 atoms): 35 to 158 s each on 16 vCPUs (AMD EPYC).", "searches for saddles and their ends with a learned potential, and not DFT (84 atoms): 19 s on one shared H100.", "rev-vdW-DF2 force constants of an adsorbate by finite differences in our DFT code, 2 runs (84 atoms): 523 to 783 s each on 16 vCPUs (AMD EPYC, Intel Xeon)."]}